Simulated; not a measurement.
{"formula": "Ca2Pd3Sn2", "space_group": "C2/m", "property": "Mössbauer parameters", "of": {"nucleus": "119Sn"}, "method": {"name": "r²SCAN", "program": "dft", "known_error": "In our tests its isomer shifts missed 27 measured ones by 0.12 mm/s on average, and its splittings were typically a quarter off, and too large for tin(II)."}, "notes": ["The parameters are for atoms at rest. Velocities are for the γ ray of 23.87 keV. The splitting has the sign of eQVzz, for the excited level's tabulated quadrupole moment Q of −132 mb (Stone, IAEA, INDC(NDS)-0833, 2021).", "The isomer shift is against CaSnO₃ or SnO₂, from the density at the nucleus by a straight line that is fitted to the measured shifts of 27 sites. How well it ranks similar crystals hasn't been tested.", "Spin–orbit coupling is left out, which can move the gradients at and beside Sn. In our tests it moved some heavy elements' by next to nothing, and Bi's in Bi₂Se₃ by over half."], "values": {"sites": {"Sn": {"isomer_shift_mm_per_s": 1.88, "quadrupole_splitting_mm_per_s": 0.7, "Vzz_1e21_V_per_m2": -7.88, "asymmetry": 0.7, "Vzz_axis": "at 59° to its shortest bond (to Pd)"}}}, "structure": {"cell": {"a": 11.596, "b": 3.98, "c": 7.284, "beta": 114.26}, "sites": [["Ca", "4i", 0.3834, 0, 0.2362], ["Pd", "2a", 0, 0, 0], ["Pd", "4i", 0.11, 0, 0.4387], ["Sn", "4i", 0.3396, 0, 0.7608]], "relaxed_in": "r²SCAN", "starting_structure": "a calculated one from the Alexandria database"}, "ground_state": {"method": "r²SCAN", "program": "dft", "energy_above_hull_meV_per_atom": 77, "magnetic_order": "none"}, "notes_on_the_results": {"notes": ["By Löwdin's projections, Sn's valence shell holds 1.44 s and 2.96 p electrons, of which the p orbital along the axis of Vzz holds 1.10 electrons, and the two across it 0.93 each on average. These counts move charge from anions to cations, so they compare only between sites with like neighbours, and to about 0.03 electron. In our tests an imbalance of under 0.2 electron followed the gradient poorly. In a few test crystals an s electron was worth about +3.6 mm/s of shift, and a p electron −0.4."]}, "run_times": {"this_property": ["r²SCAN single point with electric field gradients, 2 runs (7 atoms): 12 s (1,323 k-points) and 29 s (2,673 k-points) on 16 vCPUs (AMD EPYC).", "r²SCAN single point (7 atoms, 648 k-points): 14 s on 16 vCPUs (AMD EPYC).", "Together these used 15 vCPU-minutes."]}}